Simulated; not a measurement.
{"formula": "NiV2S4", "space_group": "C2/m", "property": "surface energy and work function", "of": {"face": "(1 0 0)", "terminations": ["S, with S at 0.21 Å and V at 1.36 Å beneath it as cut", "Ni, with S at 1.29 Å beneath it as cut"]}, "method": {"name": "r²SCAN on a slab", "program": "dft", "known_error": "In our r²SCAN tests on four faces of Fe and Ni, work functions were 0.25 to 1.0 eV too low, and Fe's mean surface energy matched measurement; other magnets' are untested."}, "notes": ["The slab was started in the crystal's magnetic order, and no other was tried at the face.", "The surface stress is rough: in our test on one face of a metal, it went from 0.8 to 1.9 N/m with the mesh and the thickness.", "The moments are sizes, for each element's outermost atoms, however deep those lie. Each is within a sphere whose radius is about 0.4 of its atom's shortest bond, so a change in that bond at the face changes the value by that alone.", "The cut breaks 14.9 Ni–S (2.38 to 2.44 Å) and 5.0 Ni–V (2.95 Å) bonds per nm², for the two new faces together.", "The slab's two sides differ, so its energy and stress are their means, and any pair of numbers is in the order of the terminations.", "The slab is bare and stoichiometric. A learned potential (PET-OMat) chose its cut and starting positions, from which r²SCAN relaxed it, with its middle held. A reconstruction may have been missed, and no other thickness was tried.", "The remaining notes are on the crystal's structure and ground state.", "Without a U, r²SCAN can turn an insulating sulfide or selenide with moments into a metal, as r²SCAN did GaV₄S₈ in our tests, though most such metals had no gap in HSE06 either.", "r²SCAN can give a metal moments that are too large, or that the real one lacks, and can choose the wrong order."], "structure": {"cell": {"a": 12.39, "b": 3.44, "c": 5.863, "beta": 115.76}, "sites": [["Ni", "2a", 0, 0, 0], ["V", "4i", 0.2623, 0, 0.2965], ["S", "4i", 0.1158, 0, 0.4477], ["S", "4i", 0.3655, 0, 0.0216]], "relaxed_in": "r²SCAN", "starting_structure": "a calculated one from the Materials Project", "slab": {"atoms": 14, "thickness_A": 11.2, "surface_cell": {"a": 3.44, "b": 5.86, "gamma": 90.0}}}, "values": {"mean_surface_energy_J_per_m2": 0.77, "work_function_eV": [6.05, 4.12], "mean_tensile_surface_stress_averaged_over_directions_N_per_m": 0.3, "outer_atoms_move_out_from_slab_middle_A": [{"S": -0.02}, {"Ni": -0.47}], "moment_within_spheres_of_topmost_atoms_μB": [{"V": 1.33, "Ni": 1.18}, {"V": 1.64, "Ni": 0.78}], "their_moment_within_spheres_in_the_crystal_μB": [{"V": 1.57, "Ni": 1.24}, {"V": 1.57, "Ni": 1.24}]}, "ground_state": {"method": "r²SCAN", "program": "dft", "energy_above_hull_meV_per_atom": 10, "magnetic_order": "ferrimagnetic"}, "notes_on_the_results": {"notes": ["Another cut of this face gives 0.72 J/m²."]}, "run_times": {"this_property": ["The learned potential PET-OMat, first guess at the structure, which DFT may not use (7 atoms): 11 s on 4 vCPUs (AMD EPYC).", "The learned potential PET-OMat, screening and relaxations of candidate slabs, 3 runs (at most 96 atoms): from 32 s (1 face) to 3.8 min (15 faces) on 16 vCPUs, summing to 5.6 min.", "r²SCAN relaxation in a fixed cell, 5 runs (spin-polarised, cell with vacuum): from 32 s (14 atoms, 66 k-points, 5 steps) to 3.4 min (56 atoms, 24 k-points, 6 steps) on 16 vCPUs (AMD EPYC), summing to 7.8 min.", "r²SCAN single point, 10 runs (spin-polarised): from 36 s (7 atoms, 1,872 k-points) to 2.9 min (56 atoms, 48 k-points, cell with vacuum) on 16 vCPUs (AMD EPYC), summing to 12 min.", "Together these used 6.9 vCPU-hours.", "These runs were for 5 cuts of its faces together."]}}